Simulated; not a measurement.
{"material": "amorphous SiO₂/largely crystalline HfO₂ with an oxide layer of 75% Rb and 25% Ti", "family": "dipole layers between amorphous silica and largely crystalline hafnia", "design": {"dopant": "Ti", "codopant": "Rb", "share": 75}, "added_cations_1e14_per_cm2": {"Rb": 5.44, "Ti": 1.81}, "method": "Learned potentials made this structure. NEP89 quenched the two films, and PET-MAD relaxed them, and then, with every mass set to 25 u, melted the middle of the stack at 5000 K, held it at 3200 K for 4.5 ps, cooled it to 1400 K in 9 ps and then to 100 K, and relaxed it. r²SCAN at 500 eV (PAW, Γ point, dipole correction) then relaxed it for up to 12 steps, towards 0.12 eV/Å. Atoms tagged 0 stayed where the potentials put them, and those tagged 2 moved as one body. The undoped stacks' and crystalline oxides' values were calculated beforehand in the DFT code, with the same PAW files. A threshold shift is the vacuum step of a blank, which is the same stack with a layer of HfO₂, less this stack's.", "check_against_measurements": "This method missed its check: for six elements, differences between mean shifts were 0.32 V off, where 0.25 was allowed and predicting no change gives 0.44. That supports a large change's direction, and not its size. The other quantities are unchecked. No measured shift was compared for Rb. Measured with Ti alone, in other stacks: about +0.25 V for 1 nm of its oxide (Maeng et al., Applied Physics Letters 96, 082905, 2010).", "limits": "There is no silicon channel, gate metal or fixed charge, and the layer was put at the interface by hand. The potentials have no explicit long-range electrostatics. PET-MAD's energies favour large dipoles more than r²SCAN's do, so it probably exaggerates differences between layers. The slab's free faces can set its gap. The melt's height is fixed by an assumed volume for each oxide, which the added thickness mostly repeats.", "note": "This is one small glass. Its step scatters from glass to glass by 0.6 to 1.2 V, depending on the layer, so only the mean of many is a prediction. A state's shares are as the DFT code divides it among the atoms, and another division would give other shares.", "zero_of_the_shifts": "The blank only adds HfO₂ to HfO₂, which should shift nothing, yet its vacuum step lies 0.26 ± 0.05 V from that of the stack with no layer, for an unknown cause. So the zero of these shifts is unsure by about that much, and those from the blank were mostly more negative than the measured ones.", "threshold_shift_of_all_cells_V": {"mean": -1.564, "standard_error": 0.106, "cells": 126, "mean_from_the_stack_with_no_layer": -1.302}, "r2SCAN": {"vacuum_step_hafnia_less_silica_eV": -0.396, "slab_gap_eV": 3.791, "highest_filled_state_shares": {"O": 0.92, "Si": 0.0, "Hf": 0.04, "Rb": 0.02, "Ti": 0.01}, "lowest_empty_state_shares": {"O": 0.41, "Si": 0.0, "Hf": 0.55, "Rb": 0.0, "Ti": 0.04}, "threshold_shift_V": -1.231, "largest_force_left_eV_per_angstrom": 0.405, "dopants": {"Rb": {"effective_coordination_number": 4.97, "oxygen_bond_angstrom": 2.885, "share_of_its_oxygens_on_Si": 0.57, "share_of_its_oxygens_on_Hf": 0.43}, "Ti": {"effective_coordination_number": 3.79, "oxygen_bond_angstrom": 1.851, "share_of_its_oxygens_on_Si": 0.1, "share_of_its_oxygens_on_Hf": 0.8}}, "Si_O_Si_bridges": 45, "oxygens_on_one_Si": 6, "O_O_bonds": 0}, "structure_from_the_learned_potentials": {"cell_angstrom": [10.5, 10.5, 29.0], "elements": "O O O Si O Si Si Si O O O O O O Si O Si Si O O O O O O Si O Si O O Si Si Si O Si O O O Si Si O O O O O O O O Si O O O Si O Si O O O O O O Si O Si O Si O Si O Si O Si O O O O O O O Hf O O O O O O Hf Hf Hf O Hf O Hf O O Hf O O O O O O O O O O Hf O O Hf O O O O Hf O Hf Hf O O O O Hf O Hf O O Hf O O O Hf Hf O O Hf Hf Hf Hf O Hf Hf O O Hf Rb O Rb O O O Ti Rb Rb Rb O Rb O Ti O", "tags": "101000111111111001111000110001010101111100111011101011100000001001110000112112112122122211111222121211211222112211112222212112211111212222212221111111111111111", "positions_angstrom": [[4.171, 8.12, 10.692], [4.009, 0.845, 5.627], [1.779, 1.686, 11.415], [4.506, 9.771, 5.742], [3.148, 3.468, 6.094], [2.521, 4.906, 6.691], [3.252, 4.988, 9.638], [9.15, 2.963, 9.082], [4.482, 1.684, 10.736], [0.725, 4.181, 11.588], [9.321, 2.556, 12.467], [8.713, 7.576, 12.5], [2.258, 5.948, 10.485], [8.352, 5.12, 11.635], [3.401, 3.832, 14.007], [4.399, 2.02, 7.987], [7.486, 9.611, 5.934], [4.525, 0.933, 9.276], [3.574, 2.344, 13.169], [3.24, 10.427, 9.346], [8.893, 2.529, 15.077], [7.993, 0.663, 5.792], [10.472, 0.589, 6.177], [8.596, 8.468, 5.519], [8.208, 2.057, 13.678], [6.557, 7.072, 11.137], [9.773, 7.464, 6.075], [3.448, 8.718, 5.031], [9.188, 4.302, 8.205], [3.306, 1.377, 11.866], [3.411, 1.947, 6.69], [7.605, 6.425, 12.241], [0.634, 7.739, 5.186], [1.283, 2.996, 10.65], [2.069, 1.305, 7.348], [1.748, 8.48, 9.808], [0.242, 9.293, 12.563], [10.21, 7.977, 11.938], [1.616, 5.487, 11.912], [8.026, 2.996, 10.236], [2.666, 6.396, 5.983], [0.243, 10.16, 8.572], [9.86, 8.069, 10.272], [2.639, 3.513, 9.887], [7.641, 0.779, 16.604], [9.349, 5.873, 6.002], [5.776, 10.302, 9.348], [3.012, 9.278, 10.477], [0.684, 6.693, 12.407], [8.902, 1.745, 8.071], [7.73, 0.565, 13.553], [9.834, 4.478, 6.716], [4.717, 5.446, 10.187], [8.176, 3.524, 11.794], [0.11, 2.601, 9.651], [1.863, 9.152, 6.871], [10.144, 7.732, 7.652], [6.03, 9.548, 5.161], [9.42, 3.087, 5.911], [0.948, 4.583, 6.865], [9.185, 1.55, 6.47], [3.348, 5.159, 8.048], [5.25, 6.974, 10.213], [7.209, 9.273, 7.496], [2.166, 7.961, 5.757], [4.764, 4.402, 14.613], [0.274, 8.551, 9.016], [7.084, 3.122, 12.937], [1.078, 0.036, 7.232], [4.611, 9.432, 7.34], [5.838, 8.989, 8.294], [5.655, 7.423, 8.683], [0.246, 4.362, 20.296], [2.599, 1.284, 19.972], [1.58, 4.301, 23.917], [6.835, 6.12, 18.84], [4.671, 5.514, 17.617], [4.019, 0.792, 23.966], [8.136, 2.034, 20.03], [5.189, 4.355, 20.259], [1.615, 2.554, 21.96], [7.876, 4.074, 19.929], [1.579, 0.801, 23.913], [6.831, 7.795, 23.917], [9.44, 2.366, 18.467], [5.456, 4.295, 22.443], [0.208, 4.298, 22.441], [8.124, 6.044, 23.541], [6.711, 2.192, 18.646], [6.402, 9.406, 19.694], [5.292, 7.826, 20.38], [1.113, 6.129, 19.248], [4.826, 7.494, 15.125], [4.021, 4.294, 23.967], [5.456, 0.793, 22.444], [9.269, 0.797, 23.969], [2.779, 7.508, 19.516], [1.617, 9.546, 21.959], [8.097, 0.054, 19.603], [9.272, 4.296, 23.967], [7.601, 6.78, 16.165], [9.575, 6.116, 18.557], [9.588, 2.549, 22.151], [1.592, 2.885, 17.853], [8.085, 8.044, 19.9], [8.123, 9.544, 23.542], [9.593, 9.549, 22.153], [4.34, 2.544, 22.154], [9.766, 9.38, 19.432], [2.738, 4.88, 19.389], [6.866, 6.046, 21.958], [9.591, 6.046, 22.148], [5.792, 0.797, 20.471], [2.85, 4.258, 17.225], [7.178, 3.953, 16.644], [8.425, 5.965, 20.129], [8.121, 2.546, 23.544], [4.341, 9.543, 22.151], [6.867, 9.54, 21.96], [6.831, 4.298, 23.914], [1.581, 7.794, 23.911], [6.262, 4.163, 18.363], [1.617, 6.042, 21.955], [0.871, 2.52, 19.591], [9.328, 8.724, 17.629], [4.341, 6.044, 22.151], [0.205, 0.799, 22.444], [4.296, 10.202, 18.837], [1.168, 9.727, 18.689], [1.593, 5.874, 17.306], [2.626, 9.53, 19.844], [4.406, 1.697, 19.347], [9.273, 7.794, 23.964], [4.423, 2.939, 17.814], [0.208, 7.795, 22.439], [5.459, 7.793, 22.444], [2.872, 6.043, 23.539], [2.871, 2.545, 23.542], [4.021, 7.793, 23.968], [5.887, 5.973, 15.32], [2.872, 9.542, 23.541], [6.865, 2.544, 21.961], [6.828, 0.794, 23.914], [4.375, 6.126, 19.571], [9.863, 5.094, 15.688], [10.353, 0.897, 20.375], [9.616, 9.86, 15.136], [6.518, 8.765, 17.836], [3.24, 10.19, 11.893], [0.201, 7.75, 20.356], [7.88, 7.56, 17.734], [5.891, 9.128, 13.092], [8.74, 0.175, 10.926], [2.204, 7.501, 15.072], [2.407, 3.735, 15.279], [5.183, 10.475, 16.134], [2.747, 4.995, 12.971], [8.222, 2.307, 16.866], [6.816, 6.133, 13.567]]}, "structure_after_r2SCAN": {"cell_angstrom": [10.5, 10.5, 29.0], "elements": "O O O Si O Si Si Si O O O O O O Si O Si Si O O O O O O Si O Si O O Si Si Si O Si O O O Si Si O O O O O O O O Si O O O Si O Si O O O O O O Si O Si O Si O Si O Si O Si O O O O O O O Hf O O O O O O Hf Hf Hf O Hf O Hf O O Hf O O O O O O O O O O Hf O O Hf O O O O Hf O Hf Hf O O O O Hf O Hf O O Hf O O O Hf Hf O O Hf Hf Hf Hf O Hf Hf O O Hf Rb O Rb O O O Ti Rb Rb Rb O Rb O Ti O", "tags": "101000111111111001111000110001010101111100111011101011100000001001110000112112112122122211111222121211211222112211112222212112211111212222212221111111111111111", "positions_angstrom": [[4.072, 8.07, 10.621], [4.009, 0.845, 5.627], [1.615, 1.597, 11.162], [4.506, 9.771, 5.742], [3.148, 3.468, 6.094], [2.521, 4.906, 6.691], [3.29, 4.994, 9.639], [9.322, 2.94, 9.024], [4.329, 1.547, 10.768], [0.498, 4.09, 11.08], [9.366, 2.98, 12.868], [8.609, 7.498, 12.543], [2.208, 5.894, 10.432], [8.186, 5.129, 11.469], [2.968, 3.566, 13.874], [4.399, 2.02, 7.987], [7.486, 9.611, 5.934], [4.468, 0.878, 9.27], [3.119, 2.019, 13.185], [3.189, 10.35, 9.28], [8.223, 2.724, 15.258], [7.993, 0.663, 5.792], [10.472, 0.589, 6.177], [8.596, 8.468, 5.519], [8.122, 2.163, 13.74], [6.497, 7.195, 11.121], [9.773, 7.464, 6.075], [3.448, 8.718, 5.031], [9.188, 4.302, 8.205], [3.071, 1.196, 11.788], [3.411, 1.947, 6.69], [7.472, 6.403, 12.156], [0.634, 7.739, 5.186], [1.344, 2.93, 10.331], [2.069, 1.305, 7.348], [1.668, 8.39, 9.738], [0.271, 9.026, 12.702], [10.092, 7.856, 11.939], [1.37, 5.307, 11.695], [8.444, 2.859, 10.342], [2.666, 6.396, 5.983], [0.243, 10.16, 8.572], [9.763, 8.135, 10.286], [2.799, 3.482, 9.905], [6.304, 1.005, 15.947], [9.349, 5.873, 6.002], [5.738, 10.292, 9.338], [2.918, 9.191, 10.399], [0.416, 6.458, 12.231], [8.902, 1.745, 8.071], [8.106, 0.609, 13.58], [9.834, 4.478, 6.716], [4.736, 5.458, 10.194], [8.258, 3.558, 11.812], [0.389, 2.583, 9.118], [1.863, 9.152, 6.871], [10.144, 7.732, 7.652], [6.03, 9.548, 5.161], [9.42, 3.087, 5.911], [0.948, 4.583, 6.865], [9.185, 1.55, 6.47], [3.348, 5.159, 8.048], [5.212, 7.005, 10.2], [7.209, 9.273, 7.496], [2.166, 7.961, 5.757], [4.429, 4.035, 14.218], [0.196, 8.553, 9.016], [7.027, 2.955, 12.698], [1.078, 0.036, 7.232], [4.611, 9.432, 7.34], [5.838, 8.989, 8.294], [5.655, 7.423, 8.683], [-1.046, 4.252, 20.083], [1.366, 1.116, 19.848], [0.324, 4.191, 23.7], [5.742, 6.069, 18.522], [3.397, 5.41, 17.642], [2.762, 0.682, 23.75], [6.96, 1.983, 19.81], [3.983, 4.232, 20.086], [0.359, 2.445, 21.744], [6.621, 4.014, 19.739], [0.322, 0.691, 23.697], [5.575, 7.686, 23.701], [8.296, 2.27, 18.291], [4.2, 4.186, 22.227], [-1.048, 4.188, 22.225], [6.868, 5.934, 23.325], [5.645, 2.144, 18.327], [5.168, 9.309, 19.47], [4.048, 7.714, 20.151], [-0.126, 6.004, 19.064], [4.17, 7.077, 14.777], [2.765, 4.184, 23.751], [4.2, 0.684, 22.228], [8.013, 0.687, 23.753], [1.492, 7.368, 19.381], [0.361, 9.436, 21.743], [6.847, -0.004, 19.445], [8.016, 4.186, 23.75], [6.767, 6.819, 15.932], [8.412, 6.059, 18.337], [8.332, 2.439, 21.935], [0.526, 2.642, 17.649], [6.851, 7.984, 19.697], [6.866, 9.434, 23.326], [8.336, 9.439, 21.937], [3.083, 2.434, 21.937], [8.535, 9.328, 19.323], [1.441, 4.662, 19.302], [5.61, 5.937, 21.742], [8.334, 5.937, 21.931], [4.537, 0.718, 20.231], [1.745, 4.129, 17.113], [6.056, 4.052, 16.469], [7.235, 5.898, 19.894], [6.865, 2.436, 23.328], [3.085, 9.433, 21.935], [5.611, 9.431, 21.744], [5.575, 4.188, 23.698], [0.324, 7.685, 23.694], [5.056, 4.135, 18.223], [0.361, 5.933, 21.738], [-0.32, 2.428, 19.381], [8.129, 8.796, 17.488], [3.085, 5.934, 21.934], [-1.051, 0.69, 22.227], [3.033, 10.084, 18.608], [-0.039, 9.626, 18.52], [0.48, 5.727, 17.152], [1.403, 9.415, 19.683], [3.128, 1.573, 19.164], [8.017, 7.684, 23.747], [3.309, 2.835, 17.67], [-1.048, 7.685, 22.222], [4.203, 7.684, 22.228], [1.616, 5.933, 23.323], [1.615, 2.436, 23.326], [2.765, 7.683, 23.751], [5.384, 5.68, 14.924], [1.616, 9.433, 23.325], [5.608, 2.435, 21.745], [5.572, 0.685, 23.698], [3.041, 5.986, 19.525], [8.991, 5.328, 15.39], [9.16, 0.796, 20.166], [9.606, 10.311, 15.707], [5.34, 8.763, 17.583], [2.974, 10.048, 11.823], [-1.068, 7.63, 20.158], [6.735, 7.563, 17.522], [6.242, 9.099, 13.832], [9.37, 0.33, 11.228], [1.612, 7.311, 14.832], [1.965, 3.628, 15.149], [3.857, 10.496, 15.953], [2.331, 4.639, 12.783], [6.994, 2.347, 16.663], [6.654, 5.972, 13.421]]}, "run_times": ["melt and quench of 2 cells with the learned potential PET-MAD, 64 runs (159 atoms): 2,963 to 5,869 s each on 4 vCPUs (AMD EPYC, Intel Xeon).", "r²SCAN relaxation, 126 runs (159 atoms): 98 to 1,283 s each on 16 vCPUs (AMD EPYC, Intel Xeon).", "HSE06 single point, 4 runs (159 atoms): 597 to 708 s each on 16 vCPUs (AMD EPYC)."]}